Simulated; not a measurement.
{"formula": "WSe2", "space_group": "P-6m2", "property": "spin–orbit splittings at the band edges", "method": {"name": "r²SCAN with spin–orbit coupling", "program": "dft", "known_error": "In our tests on 11 semiconductors with no atom heavier than tellurium, r²SCAN's split-off energies were typically 5% under the measured ones (in Carrier and Wei, arXiv:cond-mat/0403409), while its gaps are usually too narrow, and its spin splittings have had only one test against measurement (Sakano et al., arXiv:1205.3005)."}, "notes": ["The bands, and so the gap, were made self-consistent with spin–orbit coupling, with no atom moved.", "Coordinates of k are in the reciprocal axes of the conventional cell.", "The remaining notes are on the crystal's structure and ground state.", "The gap in r²SCAN+rVV10 is typically 20 to 30% too narrow, by our tests."], "values": {"r²SCAN_gap_without_the_coupling_eV": 1.23, "r²SCAN_gap_with_the_coupling_eV": 1.13, "valence_top_at": "A", "conduction_bottom_at": "near k = (0.18, 0.18, 0)", "valence_spin_splitting_meV": 0, "valence_spin_splitting_coefficient_α_eV_Å": "under 0.05", "conduction_spin_splitting_meV": 38}, "measured": ["Measured on WSe2 (P63/mmc): band gap 1.2 eV (n-type).", "Measured on WSe2 (2H): band gap 1.2 eV (indirect, bulk, approximate).", "Measured on WSe2 (2H, P63/mmc): band gap 1.2 eV (bulk, indirect)."], "structure": {"cell": {"a": 3.299, "c": 20.329}, "sites": [["W", "1a", 0, 0, 0], ["W", "2h", "1/3", "2/3", 0.3234], ["Se", "2g", 0, 0, 0.2415], ["Se", "2g", 0, 0, 0.4053], ["Se", "2h", "1/3", "2/3", 0.0819]], "relaxed_in": "r²SCAN+rVV10", "starting_structure": "a calculated one from the Alexandria database"}, "ground_state": {"method": "r²SCAN+rVV10", "program": "dft", "energy_above_hull_meV_per_atom": 9, "magnetic_order": "none"}, "notes_on_the_results": {"notes": ["Without the coupling, neither edge is a threefold level that lies clear of the other bands, so no split-off energy is given.", "Spins at the valence edge: the band's two branches lie within 1 meV of each other. Near A they have no splitting that is linear in k, or one with a coefficient under 0.05 eV Å.", "Spins at the conduction edge: the band's two branches lie 38 meV apart, with their spins along [0 0 1]. The edge is a valley away from the k-points at which time reversal makes them meet, so it has no linear coefficient.", "The remaining notes are on the crystal's structure and ground state.", "The crystal lies 9 meV per atom above another structure of this formula, a measured one (COD 9012193) in space group P6_3/mmc."]}, "run_times": {"this_property": ["r²SCAN single point, 2 runs (9 atoms): 9 s (98 k-points) and 14 s (242 k-points) on 4 vCPUs (AMD EPYC).", "r²SCAN single point with band energies, 3 runs (9 atoms, 98 k-points): from 12 s (bands at 14 k-points) to 22 s (bands at 53 k-points) on 4 vCPUs (AMD EPYC), summing to 50 s.", "r²SCAN+SOC single point with band energies (9 atoms, 98 k-points, with a search for the band edges over many further k-points): 25 s on 16 vCPUs (AMD EPYC).", "Together these used 12 vCPU-minutes."]}}